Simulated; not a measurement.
{"formula": "Ba3Si4", "space_group": "P4_2/mnm", "property": "relaxed structure and formation energy", "method": {"name": "r²SCAN", "program": "dft", "known_error": "On alloys and other crystals with few anions or none in our tests, it missed measured formation enthalpies by 0.05 eV per atom and volumes by 1.5% on average. Its competing phases and elements may have used one too. Put on one zero, their energies agreed within 0.13 meV per atom in nine of ten, but about one magnetic run in fifty ended in another state."}, "notes": ["A learned potential took the relaxation's first steps, and DFT finished it. No distortion of lower symmetry was looked for, except any that an order of spins or orbitals brings, so the crystal may be unstable against one.", "The hull is built from a list of measured and predicted phases of these elements, in the same method. Most of those were relaxed by a learned potential and then loosely by DFT, which in a few left the potential's cell as it was.", "A label such as Ba1 counts that element's sites, in the structure's order.", "The formation energy is relative to bcc Ba and diamond Si."], "caution": "Some of these results are doubtful; see the notes after them.", "structure": {"cell": {"a": 8.585, "c": 11.909}, "sites": [["Ba", "4d", 0, 0.5, 0.25], ["Ba", "4e", 0, 0, 0.1689], ["Ba", "4f", 0.3368, 0.3368, 0], ["Si", "8i", 0.1027, 0.7003, 0], ["Si", "8j", 0.2006, 0.2006, 0.3546]], "relaxed_in": "r²SCAN", "before_relaxation": {"source": "a calculated one from the Materials Project", "space_group": "P4_2/mnm", "cell": {"a": 8.606, "c": 11.967}, "sites": [["Ba", "4d", 0, 0.5, 0.25], ["Ba", "4e", 0, 0, 0.1699], ["Ba", "4f", 0.336, 0.336, 0], ["Si", "8i", 0.1023, 0.7013, 0], ["Si", "8j", 0.2007, 0.2007, 0.3558]]}}, "values": {"formation_energy_eV_per_atom": -0.513, "energy_above_hull_meV_per_atom": 0, "cohesive_energy_eV_per_atom": 4.05, "band_gap_eV": 0.1, "gap_is_direct": true, "least_direct_gap_eV": 0.1, "density_g_per_cm3": 3.97, "volume_Å3_per_atom": 31.35, "magnetic_order": "none", "dimensions_of_bonding": 3, "is_polar": false, "nearest_neighbours_Å": {"Si–Si": 2.39, "Ba–Si": 3.29}, "neighbours": {"Ba1": "8 Si (4 at 3.34 and 4 at 3.55 Å) and 8 Ba (4 at 4.38 and 4 at 4.40 Å)", "Ba2": "8 Si (2 at 3.29, 4 at 3.38 and 2 at 3.65 Å)", "Ba3": "8 Si (4 at 3.59, 2 at 3.71 and 2 at 3.79 Å) and 7 Ba (1 at 3.96, 4 at 4.38 and 2 at 4.41 Å) [2 more Si at 4.54 Å]", "Si1": "3 Si (1 at 2.39 and 2 at 2.42 Å) and 6 Ba at 3.38 to 3.79 Å", "Si2": "2 Si at 2.42 Å (59° apart) and 6 Ba at 3.29 to 3.65 Å [1 more Si at 3.46 Å]"}, "lowest_mixture_of_other_formulas": [{"formula": "Ba3Si5", "space_group": "Cmcm", "share_of_atoms": 0.571, "formation_energy_eV_per_atom": -0.479, "structure_is_by_analogy": true}, {"formula": "BaSi", "space_group": "Cmcm", "share_of_atoms": 0.429, "formation_energy_eV_per_atom": -0.531, "structure_is_from": "the Materials Project"}], "energy_above_that_mixture_meV_per_atom": -12}, "measured": ["The measured enthalpy of formation is −0.525 ± 0.032 eV per atom, by Knudsen effusion, taken here to be of the form with space group P4_2/mnm (Balducci et al., Intermetallics, 2008). A value from equilibria is for the temperatures at which they were measured, unless it has been carried over to 298 K.", "A measured enthalpy of formation is usually for about 298 K, and from the elements in their standard states. It includes zero-point motion and the heat that the compound and its elements take up from 0 K, which a calculated formation energy leaves out.", "Measured: formation enthalpy -0.525 eV per atom (give or take 0.032, by Knudsen effusion).", "Measured: formation enthalpy -354.9 kJ/mol (powder, Knudsen effusion vapour pressures)."], "notes_on_the_results": {"notes": ["With a gap as narrow as this crystal's, r²SCAN can put the wrong valley lowest, as it does in Ge.", "Learned potentials relaxed some other structures of this formula and put them higher, and DFT didn't calculate them. The nearest is in space group P6_3/m, and is estimated to lie about 120 meV per atom higher.", "The relaxed crystal is itself among the listed phases, one from the Materials Project, and the Materials Project or the COD lists a sample in its space group.", "No moments survive from a start with parallel spins.", "The band gap is direct, at Γ.", "In r²SCAN, a gap as narrow as this crystal's is often half the real one, or less."]}, "run_times": {"relaxation_and_ground_state": ["r²SCAN single point, 2 runs (28 atoms): 10 s (3×3×3 k-mesh, light settings) and 33 s (18 k-points, spin-polarised) on 4 vCPUs (AMD EPYC).", "r²SCAN single point, 2 runs (28 atoms): 8 s (54 k-points) and 11 s (3×3×3 k-mesh, spin-polarised, light settings) on 16 vCPUs (AMD EPYC).", "r²SCAN relaxation (28 atoms, 54 k-points, 5 steps): 18 s on 16 vCPUs (AMD EPYC).", "r²SCAN single point with band energies, 2 runs (28 atoms, 36 k-points): 10 s (bands at 3 k-points) and 19 s (bands at 42 k-points) on 16 vCPUs.", "Together these used 20 vCPU-minutes."]}}